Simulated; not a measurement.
{"film": "phosphosilicate glass with one P to eight Si", "guest": "K", "method": "Plane-wave PAW DFT in our DFT code, at Γ, in fixed periodic cells with one added atom of the guest. Many starts were proposed by a learned potential, and r²SCAN found every structure here, with a cutoff of 330 eV, coarse grids and a held total spin. Energies are single points at those structures, with a free spin and the program's search for lower electronic states, in r²SCAN, r²SCAN+rVV10 and PBEsol at 570 eV, and in HSE06 and DD-PBE0 at 510 eV. (The cutoffs are smooth, and the program's warnings quote their upper ends, 10% higher.) Another method may prefer another site, spin or path than r²SCAN's. DD-PBE0 is PBE0 with 1/ε∞ of exact exchange, here 0.46. A full shell with a wide gap was tested for a magnetic state only in r²SCAN. There is no spin–orbit coupling, and no thermal or zero-point term. A cell's highest filled and lowest empty Kohn–Sham levels are given where they lie at the guest, shifted for its images, which can put them outside the gap.", "cells": "The film is modelled by 5 periodic cells, with no surface, which were chosen from 12 for a low energy and a wide gap. Each was built from chosen groups, with no dangling bond, by Wooten, Winer and Weaire's bond switching on our own rough springs, at a chosen 2.2 g/cm³, so its chemistry is assumed, and a deposited film has more defects. The learned potential PET-MAD-S 1.6 then relaxed each, with or without a brief anneal, and kept whichever of 50 or more local disturbances lowered it, and r²SCAN+rVV10 relaxed it to zero stress. This record uses 3 of them.", "check_against_measurements": "We found no measured energy of solution or charge level to check these against. Ten ions' bonds in silica, two silicate glasses and As₂Se₃ were a mean of 3.7% from those in X-ray absorption, and mostly too long, which missed our mark of 3%. The measured ions have compensating charges nearby, which these lack, and six are in a glass of another composition.", "known_errors": "Cells scatter by a median 0.14 eV, and in 10 trials another seed's first search moved the stablest energy by a mean of 0.15 eV (each about 6% of a typical one), and at worst by 0.65 eV. In cells four times as large, 9 energies at charge +1 moved by a mean of 0.02 eV (about 1%), 16 at +2 by 0.10 eV (2%), and 10 at higher charges by 0.25 eV (5%), and at worst by 0.53 eV. About a tenth of charged sites have a potential that is centred away from the guest, and can be further off. VASP's r²SCAN, at the same structures, differed from 21 energies of solution by a mean of 0.04 eV (1.5%). A search twice as hard found a site over 0.1 eV lower for 16 of 81 charges, and ended that much higher for 3. Real films have rarer and deeper sites, and other defects, than a few small cells do, and their density may differ.", "film_alone": {"atoms_in_a_cell": {"Si": 32, "P": 4, "O": 74}, "density_g_per_cm3": 2.31, "r²SCAN_permittivity_at_Γ_as_a_median_of_three_cells": {"static": 4.0, "optical": 2.19}, "gap_at_Γ_eV": {"r²SCAN": 6.0, "r²SCAN+rVV10": 5.88, "PBEsol": 5.3, "HSE06": 7.1, "DD-PBE0": 10.04}}, "definitions": "An energy of solution is that of moving one atom from its own crystal (bcc K, relaxed in each semilocal method on a dense mesh), or from the vacuum, to the lowest site found in a cell. Any electrons go to or from the middle of that method's gap. A real contact sets another Fermi level, and each eV higher adds the charge × 1 eV, so a negative energy needn't mean that the metal dissolves. A charge is the whole cell's, and needn't be the guest's oxidation state. Its images are corrected by Kumagai and Oba's scheme. Charges from 0 to +1 were tried. A learned potential relaxed over 100 starts in a cell, in its voids and its bonds, and at each charge r²SCAN relaxed the lowest few and some others. The guest replaces no atom, so a slow reaction with the film could end lower. A charge has values only if r²SCAN leaves no loose electron, hole or spin in the film in at least half of the cells, though the film's own bonds may take up or give a pair of electrons. A level under 0 or over the gap lies in a band. Two of the film's atoms count as bonded up to 0.33 Å over their covalent radii's sum, unless both are Si, Ge, B or P and they share two or more N, O or C neighbours. A bond is listed as broken or made only if their distance also changes by over 0.5 Å, and a metal's contacts with metals, Si or Ge aren't listed.", "stablest_charge_at_mid-gap": {"r²SCAN": "+1", "r²SCAN+rVV10": "+1", "PBEsol": "+1", "HSE06": "+1", "DD-PBE0": "+1"}, "its_mean_energy_of_solution_eV": {"from_its_crystal": {"r²SCAN": -2.48, "r²SCAN+rVV10": -2.68, "PBEsol": -2.27}, "from_the_free_atom": {"r²SCAN": -3.33, "r²SCAN+rVV10": -3.6, "PBEsol": -3.2, "HSE06": -3.39, "DD-PBE0": -3.81}}, "references'_moments_μB": {"the_free_atom": 1.0}, "methods_agree_on": {"the_sign_from_its_crystal": true, "the_sign_from_the_free_atom": true}, "by_charge": {"+1": {"mean_from_its_crystal_eV": {"r²SCAN": -2.48, "r²SCAN+rVV10": -2.68, "PBEsol": -2.27}, "mean_from_the_free_atom_eV": {"r²SCAN": -3.33, "r²SCAN+rVV10": -3.6, "PBEsol": -3.2, "HSE06": -3.39, "DD-PBE0": -3.81}, "r²SCAN_lowest_sites": {"cell 1": {"from_its_crystal_eV": -2.42, "charge_correction_in_that_eV": 0.44, "film's_bonds_changed": "none", "neighbours_Å": "O 2.45, O 2.73, O 2.83, O 2.91, O 2.94, O 2.97, O 3.20", "guest's_Bader_charge_e": 0.9, "cell's_moment_μB": 0, "atoms_within_3.6_Å_of_the_guest_xyz": "O 0.89 2.20 -0.62; O -0.99 -2.37 0.92; O 2.50 -1.26 0.41; O -1.48 -1.97 -1.55; O 1.99 0.63 2.07; O -1.99 -0.39 2.17; O -0.71 0.03 -3.12; O -3.32 0.52 0.03; O -2.00 2.11 1.75; Si -1.44 -1.91 2.41; Si -2.94 0.78 1.59; Si -1.50 -3.13 -0.40; Si 3.20 -0.30 1.53"}, "cell 2": {"from_its_crystal_eV": -2.57, "charge_correction_in_that_eV": 0.43, "film's_bonds_changed": {"broken": {"Si–O": 1}, "made": {"Si–O": 1}}, "neighbours_Å": "O 2.66, O 2.84, O 2.89, O 2.94, O 2.99, O 3.20, O 3.20", "guest's_Bader_charge_e": 0.92, "cell's_moment_μB": 0, "atoms_within_3.6_Å_of_the_guest_xyz": "O -1.26 0.12 2.34; O 2.43 -1.32 -0.68; O 0.39 -1.87 -2.17; O 0.20 2.65 -1.27; O -2.13 1.55 -1.41; O -0.23 -2.15 2.36; O 2.24 1.30 -1.88; P -0.87 -0.99 3.21; Si 1.98 -2.11 -2.04; Si -1.14 2.55 -2.22; P 1.74 2.65 -1.65"}, "cell 3": {"from_its_crystal_eV": -2.46, "charge_correction_in_that_eV": 0.45, "film's_bonds_changed": "none", "neighbours_Å": "O 2.69, O 2.84, O 2.88, O 2.94, O 3.00, O 3.01, O 3.12", "guest's_Bader_charge_e": 0.91, "cell's_moment_μB": 0, "atoms_within_3.6_Å_of_the_guest_xyz": "O -0.37 0.43 2.63; O 0.95 -0.29 -2.66; O 0.03 -2.83 0.58; O -1.51 2.27 -1.09; O 2.37 1.39 1.19; O 0.74 2.92 -0.14; O -2.30 -1.84 1.02; O 0.82 -2.69 -2.01; Si 1.60 2.82 1.21; P 0.41 -1.60 -3.04; O 2.29 -0.83 2.64"}}}}, "charges_with_no_value": {"0": "In r²SCAN much of the spin lies in the film, away from the guest, in most or all of the cells."}, "run_times": ["the guest's starting places, by geometry alone, 3 runs: 11 s each on 4 vCPUs (AMD EPYC).", "relaxations with a learned potential, and not DFT, 12 runs (111 atoms): 3 to 31 s each on one shared H100.", "relaxations at each charge, in r²SCAN at the searches' cutoff, in our DFT code, 3 runs (111 atoms): 396 to 468 s each on 8 vCPUs (AMD EPYC).", "single points in r²SCAN, then r²SCAN+rVV10, then PBEsol, with the search for lower states, in our DFT code, 6 runs (110 to 111 atoms): 50 to 138 s each on 8 vCPUs (AMD EPYC, Intel Xeon).", "single points in HSE06, then DD-PBE0, with the search for lower states, in our DFT code, 6 runs (110 to 111 atoms): 13 to 17 s each on one H200.", "relaxations of the film with the guest taken out, in r²SCAN at the searches' cutoff, in our DFT code, 3 runs (110 atoms): 46 to 74 s each on 4 vCPUs (AMD EPYC).", "single points in r²SCAN, with the search for lower states, in our DFT code (110 atoms): 56 s on 8 vCPUs (Intel Xeon).", "the free atom in r²SCAN, in our DFT code (1 atoms): 40 s on 8 vCPUs (AMD EPYC).", "the free atom in r²SCAN+rVV10, in our DFT code (1 atoms): 37 s on 8 vCPUs (AMD EPYC).", "the free atom in PBEsol, in our DFT code (1 atoms): 19 s on 8 vCPUs (AMD EPYC).", "the free atom in HSE06, in our DFT code (1 atoms): 25 s on 8 vCPUs (AMD EPYC).", "the free atom in DD-PBE0, in our DFT code (1 atoms): 70 s on 8 vCPUs (Intel Xeon).", "the guest's own crystal, relaxed in r²SCAN, in our DFT code (1 atoms): 12 s on 8 vCPUs (AMD EPYC).", "the guest's own crystal, relaxed in r²SCAN+rVV10, in our DFT code (1 atoms): 15 s on 8 vCPUs (AMD EPYC).", "the guest's own crystal, relaxed in PBEsol, in our DFT code (1 atoms): 11 s on 8 vCPUs (AMD EPYC)."]}